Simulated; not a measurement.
{"formula": "Cs2CuHgCl6", "space_group": "I4/mmm", "property": "magnetic ground state among collinear orders", "method": {"name": "r²SCAN+U+rVV10 (U = 3 eV on Cu)", "program": "dft", "known_error": "It can choose the wrong order, or give one to a crystal that really has none, and on three antiferromagnets of divalent Cu in our tests, r²SCAN with a U made the strongest coupling 1.3 to 1.9 times the measured one. Its competing phases and elements may have used any of our builds. Put on one zero, their energies agreed within 0.13 meV per atom in nine of ten, but about one magnetic run in fifty ended in another state."}, "notes": ["The moments are spins alone, and a site's is that within a sphere whose radius is about 0.4 of its atom's shortest bond.", "A label such as Cl2 counts that element's sites, in the structure's order.", "The values with spin–orbit coupling rest on a further run, with no atom moved and the spins started along c. All the others leave it out.", "In our tests on five chlorides and bromides, the gap in r²SCAN with a U was up to 1.5 eV too narrow."], "caution": "Some of these results are doubtful; see the notes after them.", "values": {"magnetic_order": "antiferromagnetic", "kind_of_order_is_decided_in_this_method": true, "net_moment_μB_per_formula_unit": 0.0, "site_moments_μB": {"Cu": [0.54, -0.54], "Cl2": [0.07, -0.07]}, "with_spin_orbit": {"sizes_of_spin_moments_μB": {"Cu": 0.54}}, "without_it_on_the_same_k_points": {"sizes_of_spin_moments_μB": {"Cu": 0.54}}, "list_of_orders": [{"order": "the ground state's order (spins opposed in half of the Cu–Cu pairs at 7.31 Å and half at 7.35 Å)", "energy_meV_per_magnetic_atom": -3.5}, {"order": "parallel spins", "energy_meV_per_magnetic_atom": 0}, {"order": "spins opposed in all of the Cu–Cu pairs at 7.31 Å and half at 7.35 Å", "energy_meV_per_magnetic_atom": 2.3}, {"order": "spins opposed in none of the Cu–Cu pairs at 7.31 Å and all at 7.35 Å", "energy_meV_per_magnetic_atom": 2.6}]}, "structure": {"cell": {"a": 7.309, "c": 10.46}, "sites": [["Cs", "4d", 0, 0.5, 0.25], ["Cu", "2a", 0, 0, 0], ["Hg", "2b", 0, 0, 0.5], ["Cl", "4e", 0, 0, 0.2735], ["Cl", "8h", 0.2214, 0.2214, 0]], "relaxed_in": "r²SCAN+U+rVV10 (U = 3 eV on Cu)", "starting_structure": "a calculated one, made by putting other elements into a structure from the Materials Project or the Crystallography Open Database and relaxing it with the learned potential PET-OMat"}, "ground_state": {"method": "r²SCAN+U+rVV10", "program": "dft", "energy_above_hull_meV_per_atom": 0}, "notes_on_the_results": {"notes": ["By their coarse meshes of k-points, the list's energies can be several meV off.", "Spins are opposed in half of the Cu–Cu pairs at 7.31 Å and in half at 7.35 Å. The spins form alternating (101) layers, 6.0 Å apart. With its spins parallel, the net moment is 1.00 μB per formula unit, which counts the spin outside the spheres too.", "This is the lowest state found from five collinear starts. The list's distances and energies, per Cu, are from rougher runs with fewer k-points, on the structure relaxed from parallel spins. With the full k-points, and relaxed only where that promised a gain, this state lies 3.5 meV per Cu below parallel spins. Relaxing this order promised next to no gain, so its structure is the one to which the parallel start relaxed. The list leaves out the state without moments, which lies at +317.", "The electrons with a U may settle in several states, and this is the lowest that a search found in this cell."]}}